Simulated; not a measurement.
{"property": "capture of carriers at a defect's level", "host": "zinc-blende InP", "formula": "InP", "space_group": "F-43m", "defect": "a vacancy of P", "symbol": "v_P", "level": "(+3/+2)", "series": ["Capture at the levels of v_P in zinc-blende InP", "Capture at the (+3/+2) level of v_P in zinc-blende InP, alone and with a neighbouring defect", "Capture at the (+3/+2) level of defects on a site of P in zinc-blende InP", "Capture at the (+3/+2) level of a vacancy on an anion's site, in several hosts"], "method": "Every value is calculated by DFT, and not measured, in our plane-wave PAW DFT code. Each is under its method's name: the screened hybrid HSE06; DD-r²SCAN, which is r²SCAN with a share of 1/ε∞ = 0.103 of unscreened exact exchange; the middle-range hybrid HISS; or plain r²SCAN, whose gap is too narrow. The cell has 216 sites, on r²SCAN's lattice, with one mean-value k-point and smooth cutoffs centred on 300 eV (HSE06 and HISS) and 360 eV (DD-r²SCAN and r²SCAN). Each charge's start came from a search of many sites, shapes and spins in r²SCAN and HSE06, on an earlier build. HSE06 relaxed those starts. To find two states that a downhill path joins, one charge's structure is then given the other charge and relaxed. Each method relaxed both states at those spins, and followed each along the line through the minima, with closed shells kept unpolarised. Lower electronic states were searched for at both minima's structures, and not at the other points. The points take a looser SCF tolerance than the default, which moved a test's energy by under 0.2 meV. Where the carrier leaves its orbital on the defect, the difference of the two curves is extended as a straight line. Levels have Kumagai and Oba's correction (Phys. Rev. B 89, 195205), and count from that method's own band edges. The ions beyond the cell are added, as a second vibration that a point charge displaces, to the relaxation energies, Huang–Rhys factors, light, barriers and cross-sections. Cross-sections follow Alkauskas, Yan and Van de Walle (Phys. Rev. B 90, 075202), on each method's anharmonic curves. All take HSE06's electron–phonon coupling with the bands within 26 meV of the edge, uncorrected for the cell's charge, and a point charge's Sommerfeld factor at HSE06's harmonic mean mass. That analysis is by our own code. There is no spin–orbit coupling, dispersion term, vibrational entropy or narrowing of the gap by vibrations.", "lab_check": {"result": "This kind missed most of the marks that were set before it was compared with measurements. Only its levels passed. The figures are HSE06's, mostly for Si, Ge and GaN, and no gate oxide or silicon nitride was checked.", "levels": "Passed in HSE06 and DD-r²SCAN, and missed in the other two. 55 of 57 were found, and missed by 0.13 eV on average (10% of the gap), and by up to 0.67. DD-r²SCAN's missed by 0.13, HISS's by 0.18 and r²SCAN's by 0.28. Differences within a host missed by 0.14 eV, which is 90% of their mean size, though those over 0.2 eV had the right sign in 93% of pairs. The only three in oxides (Ga₂O₃ and ZnO) were all about 0.4 eV too shallow (34 to 71% of their depth). HSE06's gaps of GaN and AlN are 8% too narrow, and the other hybrids' 5 to 16% too wide. Oxides' gaps may be further off.", "relaxation_energies": "Missed. 20 were too large by 0.17 eV on average (53% of the measured mean), as an offset and not a factor, and the other hybrids' were larger still. In GaN about 0.07 eV of that comes from how the measured ones are defined. Changes within a host were good to 28%, and those over 0.1 eV had the right sign in 96% of pairs. Ten phonon energies were 37% too low, largely as they leave out the ions beyond the cell.", "light": "Missed. All 16 energies were too low, by 0.45 eV on average (17%; DD-r²SCAN's missed by 12% and HISS's by 11%) and by up to 1.3 in ZnO, though changes over 0.2 eV within a host all had the right sign. Ten widths in GaN were within 11% on average, but their order was unreliable.", "cross_sections": "Missed badly. 30 of 44 got a value. The 16 that release under three times their relaxation energy were off by a median factor of 10, and by up to 10⁵. The other 14 were off by a median factor of about 6,000, and by up to 10¹⁰ or more, nearly all too low, as were all 7 at attractive centres.", "barriers": "Missed. The cross-sections' own had a value for only 11, which missed by 0.02 eV on average, or as much as their size. Of the 16 classical barriers on the curves, 8 were under 0.1 eV, and the rest were 0.12 to 2.3 eV. So a high barrier or a small cross-section here doesn't show that the real capture is slow."}, "known_error": "A random sample, of 69 levels of 25 defects, was repeated in HSE06 in a cell about twice as large, at one k-point. In gaps over 2 eV the levels moved by 0.3% of the gap on average, the relaxation energies by 1.5% of their mean and the barriers by 5% of theirs. In narrower gaps those were 1.3%, 7% and 27%, the last mostly in a few cases. Cross-sections typically moved under twofold, but at worst by over 10⁵ (in Ge). By the later, fuller set of those repeats, about one in nine distances between the minima, and one in seven Huang–Rhys factors, moved by 10% or more. Searching 26 crossings in all coordinates changed their barriers by about 20% of their mean, and lowered 5 by over 0.1 eV. In a small cell, VASP's HSE06 repeated 172 sums of the two relaxation energies to 0.3% of their mean in the wider gaps, and to 0.5% in the narrower. In one more it ended in another electronic state, and was 55% higher. A barrier that rests on an extended curve is rough. Searching 61 defects again, with three times the random moves, found a lower state at 7 of their 183 stable charges (4%).", "definitions": "Q is the mass-weighted distance along the straight line from the higher charge's minimum (x = 0) to the lower's (x = 1). A charge's relaxation energy is its energy at the other's structure above its own minimum. Its phonon energy is from the cell's curvature along Q about that minimum, and its Huang–Rhys factor counts the phonons in its relaxation. A barrier on the curves is the least classical energy at which the two states meet, with the carrier at its band's edge. Tunnelling or a crossing off the line can make a real activation energy far lower, and a repulsive centre's field adds to it. Marcus's is (released − λ)²/4λ, for the mean relaxation energy λ, where the two are within twofold. A capture is inverted if it releases more than the final charge's relaxation energy. Light's energies are vertical ones, between the level and that band's edge. They're given where they lie in the gap and both charges keep the carrier on the defect, and don't show that it glows. A width is at half height, for a Gaussian. It takes one vibration along the line for all those in the cell, and so is narrower than they would give wherever soft and stiff ones both take part. A cross-section is for direct capture by many phonons alone, into one final structure, and is the coefficient over √(3kT/m), with the density-of-states mass. It leaves out capture through excited or hydrogen-like states, other vibrations, Auger capture and light, so a real one can be far larger. The carrier is taken to be in its band, though many oxides trap holes by themselves. A host's atom between the sites, with an empty site beside it, has sometimes just swung aside by about 1 Å, with its bonds whole. A small v is a vacancy.", "notes_with_values_in_HSE06_unless_they_name_another_method": ["Some of these results are doubtful; see the notes after them."], "band_gap_eV": {"HSE06": 1.35, "DD-r²SCAN": 1.48, "HISS": 1.73, "r²SCAN": 1.03}, "level_above_valence_band_eV": {"HSE06": 0.46, "DD-r²SCAN": 0.42, "HISS": 0.65, "r²SCAN": 0.12}, "distance_between_the_minima_u½Å": {"HSE06": 6.98, "DD-r²SCAN": 7.0, "HISS": 6.45, "r²SCAN": 7.23}, "longest_move_of_an_atom_Å": {"HSE06": 0.33, "DD-r²SCAN": 0.34, "HISS": 0.3, "r²SCAN": 0.35}, "part_of_each_relaxation_energy_from_ions_beyond_the_cell_eV": 0.03, "states": [{"charge": 3, "net_spin_μB": 0, "structure_in_HSE06": "A 4-fold site of P is empty.", "relaxation_energy_eV": {"HSE06": 0.53, "DD-r²SCAN": 0.52, "HISS": 0.53, "r²SCAN": 0.49}, "phonon_energy_meV": {"HSE06": 9, "DD-r²SCAN": 9, "HISS": 10, "r²SCAN": 9}, "Huang_Rhys_factor": {"HSE06": 54.0, "DD-r²SCAN": 54.0, "HISS": 50.0, "r²SCAN": 53.0}}, {"charge": 2, "net_spin_μB": 1, "structure_in_HSE06": "A 4-fold site of P is empty.", "relaxation_energy_eV": {"HSE06": 0.46, "DD-r²SCAN": 0.47, "HISS": 0.45, "r²SCAN": 0.46}, "phonon_energy_meV": {"HSE06": 9, "DD-r²SCAN": 9, "HISS": 10, "r²SCAN": 9}, "Huang_Rhys_factor": {"HSE06": 49.0, "DD-r²SCAN": 49.0, "HISS": 44.0, "r²SCAN": 51.0}}], "electron_capture": {"reaction": "v_P(+3) + e⁻ → v_P(+2)", "centre": "attractive", "energy_released_eV": {"HSE06": 0.89, "DD-r²SCAN": 1.06, "HISS": 1.07, "r²SCAN": 0.91}, "barrier_rests_on_an_extended_curve_in": "HSE06, DD-r²SCAN, HISS and r²SCAN", "barrier_on_the_curves_eV": {"HSE06": 0.14, "DD-r²SCAN": "0.2 to 0.7, by where the extension begins", "HISS": "0.2 to 0.9, by where the extension begins", "r²SCAN": "0.1 to 0.3, by where the extension begins"}, "Marcus's_barrier_eV": {"HSE06": 0.08, "DD-r²SCAN": 0.16, "HISS": 0.18, "r²SCAN": 0.1}, "emitted_light_eV": {"HSE06": 0.43, "DD-r²SCAN": 0.6, "HISS": 0.62, "r²SCAN": 0.46}, "its_width_at_0_K_eV": {"HSE06": 0.15, "DD-r²SCAN": 0.15, "HISS": 0.15, "r²SCAN": 0.15}, "absorbed_light_that_frees_the_carrier_eV": {"HISS": 1.6}, "doubts_on_the_cross_section": "An attractive centre often captures much faster through its hydrogen-like states.", "direct_multiphonon_cross_section_at_300_K_cm²": {"HSE06": 1e-14}, "in_HSE06": {"coupling_eV_per_u½Å": 0.018, "coupling_taken_at": "v_P(+2)", "Sommerfeld_factor_at_300_K": 11.0, "coefficient_at_300_K_cm³_per_s": 4.2e-07, "cross_section_cm²": {"150 K": 7.4e-16, "450 K": 2.6e-14}, "its_activation_energy_near_300_K_eV": 0.08}}, "hole_capture": {"reaction": "v_P(+2) + h⁺ → v_P(+3)", "centre": "repulsive", "energy_released_eV": {"HSE06": 0.46, "DD-r²SCAN": 0.42, "HISS": 0.65, "r²SCAN": 0.12}, "barrier_on_the_curves_eV": {"HSE06": 0.0, "DD-r²SCAN": 0.01, "HISS": 0.01, "r²SCAN": 0.07}, "Marcus's_barrier_eV": {"HSE06": 0.0, "DD-r²SCAN": 0.0, "HISS": 0.01, "r²SCAN": 0.07}, "emitted_light_eV": {"HISS": 0.13}, "absorbed_light_that_frees_the_carrier_eV": {"HSE06": 0.92, "DD-r²SCAN": 0.88, "HISS": 1.1, "r²SCAN": 0.58}, "doubts_on_the_cross_section": "The coupling along the line is very weak, as it is where symmetry forbids it, so other vibrations, or a band just past the edge, may carry the capture.", "direct_multiphonon_cross_section_at_300_K_cm²": {"HSE06": 3.5e-19, "DD-r²SCAN": 3e-19, "HISS": 3.5e-19, "r²SCAN": 1.1e-20}, "its_range_among_the_hybrids_in_decades": 0.1, "in_HSE06": {"coupling_eV_per_u½Å": 0.0003, "coupling_taken_at": "v_P(+3)", "Sommerfeld_factor_at_300_K": 0.0083, "coefficient_at_300_K_cm³_per_s": 4.9e-12, "cross_section_cm²": {"150 K": 1.1e-19, "450 K": 5.4e-19}, "its_activation_energy_near_300_K_eV": 0.03}}, "agreement_between_methods": {"the_level_lies": {"in the gap's lower half": "HSE06, DD-r²SCAN, HISS and r²SCAN"}, "the_electron's_capture_is": {"inverted": "HSE06, DD-r²SCAN, HISS and r²SCAN"}, "the_hole's_capture_is": {"not inverted": "HSE06, DD-r²SCAN and r²SCAN", "inverted": "HISS"}, "range_of_λ_among_the_hybrids_as_percent_of_its_mean": 2}, "atoms_in_HSE06": {"orbital_that_takes_the_carrier": "By Löwdin's projections at x = 0.5 and one k-point, which can make like atoms differ, it has 17% on In1 (mostly p), 17% on In2 (mostly p), 17% on In3 (mostly p) and 14% on In4 (mostly p), and 5% on the half of the atoms that is furthest from the defect.", "bonds_and_near_distances_that_change_most_Å_from_+3_to_+2": ["In1–In2 5.146 → 4.604", "In3–In1 5.146 → 4.604", "In3–In2 5.146 → 4.607", "In1–P5 2.486 → 2.513", "In1–P1 2.486 → 2.513", "P3–In2 2.486 → 2.513", "In2–P2 2.486 → 2.513", "In3–P6 2.486 → 2.513", "In3–P4 2.486 → 2.513"], "shortest_distances_between_a_vacancy's_neighbours_Å": ["In–In 5.15 → 4.60 (4.18 in the perfect crystal)", "In–In 5.15 → 4.60 (4.18 in the perfect crystal)", "In–In 5.15 → 4.61 (4.18 in the perfect crystal)", "In–In 5.15 → 4.68 (4.18 in the perfect crystal)", "In–In 5.15 → 4.68 (4.18 in the perfect crystal)", "In–In 5.15 → 4.68 (4.18 in the perfect crystal)"], "columns": "atom | place at x = 0, in Å from the defect's middle | move to x = 1, in Å | moments at x = 0 and 1, in μB | Bader charges likewise", "nearest_atoms": ["In1 | 1.82 1.82 -1.82 | -0.20 -0.19 0.19 | 0.00 0.16 | 0.92 0.81", "In2 | -1.82 1.82 1.82 | 0.19 -0.19 -0.20 | 0.00 0.16 | 0.92 0.81", "In3 | -1.82 -1.82 -1.82 | 0.19 0.20 0.19 | 0.00 0.16 | 0.92 0.81", "In4 | 1.82 -1.82 1.82 | -0.14 0.14 -0.14 | 0.00 0.12 | 0.92 0.85", "P1 | 2.99 -0.04 -2.99 | -0.03 0.01 0.03 | 0.00 0.02 | -0.97 -0.96", "P2 | 0.04 2.99 2.99 | -0.01 -0.03 -0.03 | 0.00 0.02 | -0.97 -0.96", "P3 | -2.99 -0.04 2.99 | 0.03 0.01 -0.03 | 0.00 0.02 | -0.97 -0.96", "P4 | 0.04 -2.99 -2.99 | -0.01 0.03 0.02 | 0.00 0.02 | -0.97 -0.96", "P5 | 2.99 2.99 0.04 | -0.03 -0.03 -0.01 | 0.00 0.02 | -0.97 -0.96", "P6 | -2.99 -2.99 0.04 | 0.03 0.03 -0.01 | 0.00 0.02 | -0.97 -0.96"]}, "curves_in_HSE06": {"columns": "x | Q in u½Å | the cell's energy in eV above its own minimum, of v_P(+3) | of v_P(+2). Brackets mark a point that the curve leaves out, as one charge's electrons are changing their state there or before it, and a dash one that wasn't obtained.", "points": ["-2.22 | -15.53 | 2.600 | –", "-1.64 | -11.42 | 1.401 | –", "-1.07 | -7.50 | 0.601 | (1.261)", "-0.52 | -3.65 | 0.141 | (0.860)", "0.00 | 0.00 | 0.000 | 0.435", "0.25 | 1.75 | 0.033 | 0.253", "0.50 | 3.49 | 0.129 | 0.116", "0.75 | 5.24 | 0.288 | 0.029", "1.00 | 6.98 | 0.505 | 0.000", "1.54 | 10.78 | 1.147 | 0.146", "2.11 | 14.70 | (1.515) | (0.517)", "3.01 | 21.04 | – | (1.109)", "3.83 | 26.77 | – | (2.730)"]}, "host_crystal": {"primitive_cell_Å": ["2.9534 -2.9534 0.0000", "-2.9534 0.0000 -2.9533", "2.9534 2.9534 0.0000"], "supercell_matrix": [[-3, -6, -3], [-3, 0, 3], [-3, 0, -3]], "nearest_image_Å": 17.7, "means_over_directions_in_r²SCAN": {"optical_permittivity": 9.74, "static_permittivity": 12.7, "mean_longitudinal_optical_phonon_meV": 42}, "masses_of_one_band_and_valley_in_HSE06": {"electron": {"density_of_states": 0.081, "harmonic_mean": 0.081}, "hole": {"density_of_states": 0.68, "harmonic_mean": 0.17}}}, "notes_on_the_results": {"notes_with_values_in_HSE06_unless_they_name_another_method": ["v_P(+2) is never the lowest charge (a negative U), by at least 0.18 eV: +3 and +1 are equal at 0.28 eV from the valence band's edge.", "In DD-r²SCAN, HISS and r²SCAN the range of the electron's barrier includes an extension from a point at which two orbitals seem to mix, which tends to be too high.", "In this host bonds that should be equal can come out slightly unequal. "]}, "run_times": ["HSE06 relaxation and search for lower electronic states in our DFT code, 3 runs (215 atoms): 33 to 42 s each on one H200.", "HSE06 in our DFT code: both charges' relaxations, the points of both curves, and the searches for lower electronic states (215 atoms): 224 s on one H200.", "HSE06 relaxation of the perfect supercell, and band edges in the primitive cell, in our DFT code (216 atoms): 16 s on one H200.", "HSE06 electron–phonon couplings with the band edges in our DFT code (215 atoms): 197 s on one H200.", "DD-r²SCAN in our DFT code: both charges' relaxations, the points of both curves, and the searches for lower electronic states (215 atoms): 325 s on one H200.", "DD-r²SCAN relaxation of the perfect supercell, and band edges in the primitive cell, in our DFT code (216 atoms): 21 s on one H200.", "HISS in our DFT code: both charges' relaxations, the points of both curves, and the searches for lower electronic states (215 atoms): 248 s on one H200.", "HISS relaxation of the perfect supercell, and band edges in the primitive cell, in our DFT code (216 atoms): 27 s on one H200.", "r²SCAN in our DFT code: both charges' relaxations, the points of both curves, and the searches for lower electronic states (215 atoms): 1,567 s on 32 vCPUs (AMD EPYC).", "r²SCAN relaxation of the perfect supercell, and band edges in the primitive cell, in our DFT code (216 atoms): 27 s on 32 vCPUs (AMD EPYC)."]}